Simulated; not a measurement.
{"fragment": "Mo(NH3)(CO)4", "formula": "MoC4H3NO4", "face": "β-Mo₂N(001)", "about": "Part of a network of reactions for the thermal atomic layer deposition of Mo2N on itself. The slab was cut from the crystal at rev-vdW-DF2's lattice (a = 4.244, c = 7.987 Å), and is 10.3 Å thick, with its lowest 67% of atoms held and Mo and N outermost. In rev-vdW-DF2 it had the lowest surface energy of 12 endings with the film's own formula, of 8 low-index faces that aren't polar, each in its smallest cell. In rev-vdW-DF2's tests of this slab with Cl, CO and an adatom, a finer k-mesh than the energies' moved an energy of adsorption by up to 0.03 eV (1.3%), a wider cell (where the site was the same) by 0.01 eV (0.4%), and more held layers by 0.01 eV (0.6%), where the percentages are of those energies' mean size. In rev-vdW-DF2 3.5% of the bulk crystal's phonon modes are imaginary, down to 125i cm⁻¹, so it may distort, though this slab didn't. By that functional's static energies this ending would take up more N wherever the film is stable, so a lone fragment here binds to a face that would probably be partly covered. Vibrations are taken on a rigid slab, so by the reduced mass the stretch of a bond to one of its N, other than H's, can be a quarter or more too low. The film is taken to be this form of the crystal, though it may grow in another, or be amorphous.", "method": "Plane-wave PAW DFT. rev-vdW-DF2 made the structures and vibrations, from starts that learned potentials proposed, and r²SCAN+rVV10, optB88-vdW and RPBE are single points on those structures. optB88-vdW is close kin to rev-vdW-DF2, so their agreement shows little, and RPBE has no dispersion, so it binds large fragments too weakly. A star marks what is adsorbed. Each fragment is alone in its cell on a clean face, where a film that grows is crowded and rough. Energies are electronic, with no zero-point energy unless they say so. The slab is Mo108N54, with its lowest 108 atoms held, in a cell of 1.62 nm² by 27.5 Å, with a dipole correction. Its k-mesh is 2×2 shifted for structures and 2×2 shifted for energies, which are extrapolated from a Gaussian smearing of 0.2 eV. Each energy had a search for lower electronic states. rev-vdW-DF2's also tested for a magnet, and the other methods have spin only where it found one. Free molecules and solids were relaxed in rev-vdW-DF2 too, in cells and meshes of their own, and each method has one cutoff for them and the slab. Atoms count as bonded within 1.22 times the sum of their covalent radii plus 0.1 Å, and hollows of different stacking aren't told apart. Wavenumbers are with the slab held still, so by the reduced mass the stretch of a bond to one of its atoms is too low, by up to about half where that atom is much the lighter.", "search": "The learned potential PET-MAD relaxed 112 starts, which were made by docking it at random sites. It then tried 96 changes to the lowest. Another learned potential relaxed 144 more starts. DFT relaxed 4 of the proposed structures.", "known_errors": ["Against 9 binding energies of H, O and small molecules on Ru, Rh and Ir, derived from measurements, the mean absolute error was 0.33 eV (29% of the mean size) in rev-vdW-DF2, 0.49 (43%) in r²SCAN+rVV10, 0.33 (29%) in optB88-vdW and 0.29 (25%) in RPBE. In rev-vdW-DF2, all of them were too strong. RPBE's error is mostly that of NH₃ and two alkanes, which it binds too weakly or not at all. In rev-vdW-DF2, 7 differences between them of over 0.2 eV (0.61 on average) were 25% off, and 100% had the right sign. So rev-vdW-DF2 missed our pass mark (0.2 eV and 25%, with differences under 50% off and 85% right in sign). Trends between faces are barely tested. No measured case had a halogen, a precursor or a large ligand, or was on Mo or a compound.", "In all 26 whole reactions that were checked against tabulated enthalpies (of metal halides, carbonyls and RuO₄), all four methods put the way from the gaseous precursor to the film too far uphill, by a mean 1.6 to 1.9 eV a molecule (47% to 57% of the mean size). Their spread doesn't show this error, and how it's shared among the steps is unknown.", "A random 75 early fragments were searched again, about three times as hard and from another seed. In rev-vdW-DF2 that found a state over 0.1 eV lower (3% of a mean formation energy) in 6 of them, by at most 0.8 eV. The larger ones among them had had about 50 to 65 starts on PET-MAD, where later ones have 112."], "first_starts_that_became_something_else_on_PET-MAD": {"Mo(NH3)(CO)3* + CO*": 22, "Mo(NH3)(CO)2* + 2 CO*": 5, "Mo(CO)3* + NH3* + CO*": 2, "Mo(CO)4* + NH3*": 1, "others": 1}, "formation_energy_eV": {"reaction": "Mo(solid) + 4 CH4(g) + 4 H2O(g) + NH3(g) → Mo(NH3)(CO)4* + 12 H2(g)", "rev-vdW-DF2": 3.43, "r²SCAN+rVV10": 4.04, "optB88-vdW": 3.07, "RPBE": 6.1, "range": "3.03 eV, 73% of their mean size (0.97 eV without RPBE)", "signs": "agree"}, "in_rev-vdW-DF2": {"bonded": "Mo to 4 Mo and 1 N; C to 3 Mo (×2); O to 2 Mo (×2)", "bonds_to_the_slab_Å": {"Mo1–N(s)": [2.1], "Mo1–Mo(s)": [2.77, 2.92, 2.94, 3.13], "C4–Mo(s)": [2.1, 2.13, 2.67], "O5–Mo(s)": [2.19, 2.39], "C6–Mo(s)": [2.11, 2.12, 2.68], "O7–Mo(s)": [2.19, 2.4]}, "own_bonds_Å": {"Mo1–C2": 1.99, "C2–O3": 1.17, "Mo1–C4": 2.37, "C4–O5": 1.34, "Mo1–C6": 2.38, "C6–O7": 1.34, "Mo1–C8": 2.0, "C8–O9": 1.17, "Mo1–N10": 2.26}, "bader_charge_e": -2.09, "bader_charges_e": {"Mo1": 1.29, "C2": 0.65, "O3": -1.15, "C4": -0.14, "O5": -1.11, "C6": -0.15, "O7": -1.11, "C8": 0.63, "O9": -1.15, "N10": -1.03}, "work_function_eV": {"clean": 4.16, "with_it": 3.94}, "d_band_centre_of_the_bonded_atoms_when_clean_eV": -0.31, "largest_move_of_a_slab_atom_Å": 0.36, "wavenumbers_cm-1": "17 49 52 80 100 106 119 122 138 208 215 225 269 312 329 345 379 387 409 429 455 458 459 481 488 489 525 612 639 1073 1082 1193 1608 1610 1833 1861 3348 3440 3463", "poses_and_their_eV_above_it_on_the_structures_mesh": [["Mo to 4 Mo and 1 N; C to 3 Mo (×2); O to 2 Mo (×2)", 0.0], ["Mo to 4 Mo and 1 N; C to 2 Mo (×2); O to 2 Mo (×2)", 0.1], ["Mo to 3 Mo and 1 N; C to 1 Mo; C to 4 Mo; O to 1 Mo (×2); C to 2 Mo", 0.23], ["Mo to 3 Mo and 1 N; C to 4 Mo; O to 1 Mo (×2); C to 2 Mo", 0.23]], "structure_Å": "Mo1 0.00 0.00 1.72; C2 -1.43 1.18 2.45; O3 -2.21 1.88 2.98; C4 -1.64 -1.53 0.96; O5 -2.53 -2.43 1.38; C6 1.67 -1.51 0.95; O7 2.55 -2.42 1.39; C8 1.32 1.32 2.42; O9 2.04 2.09 2.94; N10 0.07 -1.18 3.65; H11 0.90 -1.78 3.66; H12 -0.76 -1.78 3.72; H13 0.10 -0.60 4.50; Mo(s) 0.01 -1.89 -0.29; Mo(s) 0.02 2.36 -0.34; N(s) 0.01 0.31 -0.36; Mo(s) 2.21 0.18 -0.21; Mo(s) -2.18 0.18 -0.21; Mo(s) -2.15 -3.87 -0.22; Mo(s) -4.15 -1.89 -0.28; Mo(s) 2.18 -3.87 -0.22; Mo(s) 4.18 -1.88 -0.28"}, "run_times": ["a search for a fragment's poses with the learned potential PET-MAD (175 atoms): 3,369 s on 16 vCPUs (Intel Xeon).", "relaxations with a learned potential, and not DFT (175 atoms): 47 s on one shared H100.", "rev-vdW-DF2 relaxation of a slab, 5 runs (162 to 175 atoms): 446 to 2,443 s each on 16 vCPUs (AMD EPYC, Intel Xeon).", "rev-vdW-DF2 single point on a slab, with a search for lower electronic states, 3 runs (162 to 175 atoms): 73 to 1,036 s each on 16 vCPUs (AMD EPYC, Intel Xeon).", "r²SCAN+rVV10 single point on a slab, with a search for lower electronic states, 2 runs (162 to 175 atoms): 229 to 356 s each on 16 vCPUs (AMD EPYC, Intel Xeon).", "optB88-vdW single point on a slab, with a search for lower electronic states, 2 runs (162 to 175 atoms): 88 to 101 s each on 16 vCPUs (AMD EPYC, Intel Xeon).", "RPBE single point on a slab, with a search for lower electronic states, 2 runs (162 to 175 atoms): 68 to 251 s each on 16 vCPUs (AMD EPYC, Intel Xeon).", "rev-vdW-DF2 force constants of an adsorbate by finite differences in the DFT code, 3 runs (175 atoms): 1,048 to 5,343 s each on 16 vCPUs (AMD EPYC, Intel Xeon)."]}